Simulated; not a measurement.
{"property": "migration barrier of a dopant or an impurity", "host": "Ga2O3", "host_structure": "β-phase", "guest": "Br", "defect": "interstitial Br", "charge": 1, "unpaired_electrons": 0, "choice_of_charge": "A rough first look in r²SCAN tried the charges +1 and −1. This one was taken as the lowest of those over part of the gap. It needn't be the stable one at a given Fermi level.", "definition": "The highest point of the lowest path that was found on which the guest can travel without end in at least one direction, counted from the defect's lowest form (a form is a relaxed local minimum), at a fixed charge and spin. As for diffusion in equilibrium, the path needn't pass through that form, though a guest that starts there has to get out of it first. The guest may take a host atom's site while that atom stays beside it (within 3.3 Å for the lowest form, unless the path has a lower one, and about 4.5 Å on the way, or 0.3 Å more in the larger cell). It leaves out the energy to form the defect, and any trapping at others.", "method": "Plane-wave PAW DFT in our DFT code, on the host's r²SCAN lattice, with the supercell fixed and all atoms free. Forms were relaxed from many starts and joined by climbing-image elastic bands, in r²SCAN at 420 eV, in 90 sites with one mean-value k-point. The search then went on from its low forms and hops in 240 sites with one mean-value k-point. In all it took 130 relaxations and 89 bands in r²SCAN. r²SCAN's barrier is from single points on the deciding structures, at 520 eV with 2×2×2 k-points. HSE06's adds to each of those the change from r²SCAN to HSE06 in the 90-site cell, where both relaxed the forms and the bands. HSE06 had no search of its own. The barrier has no spin polarisation. Single points at 420 eV, with the searches' k-points, then tested the lowest form and the highest saddle against r²SCAN's triplet and, if that lay under 2.5 eV above, against a start with opposite spins. Warnings about magnetism can come from those. A charged cell has a uniform background, and no correction, which would nearly cancel in a barrier. There is no zero-point, thermal, spin–orbit or added dispersion term.", "known_errors": "Against measured barriers of interstitials, r²SCAN missed 13 in covalent semiconductors, mostly silicon, by 0.11 eV on average (at worst 0.75 too low); 5 of H, Li and He in TiO₂, SnO₂ and In₂O₃ by 0.42 eV on average (at worst 1.15 too low); and 10 loosely measured ones, most in nitrides, by 0.43 eV on average (at worst 1.15 too low). HSE06 did about as well. None was of a halogen or in HfO₂, ZrO₂ or Al₂O₃, and a measured barrier can include trapping or be along a harder direction. The search can miss a lower form or path. A second one, with other random starts and twice the effort, moved 3 of 97 barriers by over 0.1 eV. VASP, on the same structures, came within 0.02 eV of 18 r²SCAN barriers of closed-shell defects in hosts with a gap, on average, and 0.11 at worst.", "migration_barrier_eV": {"r2SCAN": 0.15, "HSE06": 0.2}, "r2SCAN_barrier_is_for_travel": "along [0 1 0]", "directions": {"about": "These are r²SCAN's as relaxed, and those by extent count from form A. Directions and planes are in the conventional cell, and stand for their equivalents, which together may span more dimensions than one path does. All but the lowest had a lighter search, and so are upper bounds.", "r2SCAN_barriers_by_extent_of_travel_eV": {"along [0 1 0]": 0.15, "within the (2 0 -1) plane": 1.84, "in all three dimensions": 2.35}, "if_it_never_rests_on_a_host_site": {"r2SCAN_barrier_eV": 0.14, "from_a_form_whose_r2SCAN_energy_is_eV": 0.0, "which_is": "Br between the sites. Nearest to the guest are 1 O at 1.82 Å and 1 O at 2.16 Å."}}, "path": {"about": "Structures and energies here are r²SCAN's as relaxed, before the final single points, and energies count from form A. A letter stands for all of a form's copies by symmetry, and a hop may be taken either way. Up to five of the lowest forms are listed, with those on the path. Other atoms than those named may lie well off their sites.", "forms": {"A": {"r2SCAN_energy_eV": 0.0, "is": "Br 0.4 Å from a site of O, with a displaced O atom 3.0 Å from it. Nearest to the guest are 3 Ga at 2.40 to 2.52 Å, 5 O at 2.86 to 2.99 Å and 1 Ga at 2.99 Å."}, "B": {"r2SCAN_energy_eV": 0.0, "is": "Br between the sites. Nearest to the guest are 1 O at 1.82 Å and 1 O at 2.16 Å."}, "C": {"r2SCAN_energy_eV": 0.02, "is": "Br between the sites. Nearest to the guest are 2 O at 1.96 Å."}, "D": {"r2SCAN_energy_eV": 0.37, "is": "Br 0.5 Å from a site of O, with a displaced O atom 2.7 Å from it. Nearest to the guest are 3 Ga at 2.38 to 2.54 Å and 4 O at 2.74 to 2.92 Å."}, "E": {"r2SCAN_energy_eV": 0.55, "is": "Br between the sites. Nearest to the guest are 2 O at 1.97 Å and 1 Ga at 2.41 Å."}}, "hops": [{"hop": 1, "between": ["C", "B"], "largest_moves": "Br by 1.8 Å", "r2SCAN_energies_along_it_eV": [0.02, 0.03, 0.03, 0.15, 0.02, 0.04, 0.04, 0.0], "is_the_highest": true}, {"hop": 2, "between": ["B", "B"], "largest_moves": "Br by 1.0 Å", "r2SCAN_energies_along_it_eV": [0.0, 0.06, 0.15, 0.06, 0.0]}], "a_sequence_of_hops_that_repeats": [1, 1, 2], "at_the_highest_saddle": "Nearest to the guest are 1 O at 1.75 Å.", "r2SCAN_top_of_the_lowest_path_found_that_passes_through_A_as_relaxed_eV": 1.17}, "r2SCAN_as_relaxed_by_sites_in_the_supercell_eV": {"90": 0.32, "240": 0.15, "90, for the larger cell's form and saddle": 0.18}, "structures": {"about": "The cells are the host's r²SCAN ones. The atoms are those within 4.5 Å of the guest, in Å from it, as r²SCAN relaxed them. The saddle needn't lie beside the lowest form.", "space_group": "C2/m (12)", "conventional_cell_ang": [[12.255, 0.0, 0.0], [0.0, 3.039, 0.0], [-1.386, 0.0, 5.64]], "supercell_ang": [[13.641, 0.0, -5.64], [-2.772, 9.117, 11.281], [-2.772, -9.117, 11.281]], "lowest_form": ["Br 0.00 0.00 0.00", "Ga -1.01 -0.08 -2.17", "Ga -0.73 -1.76 1.56", "Ga -0.85 1.54 1.80", "O 1.17 1.50 2.14", "O 2.18 -1.59 -1.03", "O 1.21 -1.62 2.11", "O 2.30 1.44 -1.10", "O -0.87 -0.10 2.85", "Ga 2.49 1.48 0.74", "O 0.43 2.95 -0.31", "O -1.82 1.51 -1.91", "O 0.60 -0.06 -3.01", "O -1.84 -1.65 -1.89", "Ga 2.56 -1.59 0.77", "O -0.74 3.00 0.54", "O -0.34 -3.14 0.26", "O -2.57 -1.60 1.05", "O -2.64 1.43 1.14", "Ga 2.53 -0.08 -2.22", "Ga -0.72 2.98 -1.78", "Ga -0.78 -3.12 -1.52", "O 3.50 -0.04 1.08", "Ga -3.60 -0.09 0.77", "Ga 1.08 -0.07 3.53", "O -4.01 -0.07 -1.01", "O 0.55 -3.09 -2.83", "O 0.63 2.95 -3.02", "O -0.85 -3.17 2.85", "O -0.89 3.02 3.01", "Ga 2.52 2.98 -2.23"], "highest_saddle": ["Br 0.00 0.00 0.00", "O -1.40 0.00 1.06", "O 1.97 1.50 -0.60", "O 1.97 -1.51 -0.60", "Ga -1.55 0.00 -2.07", "O 0.20 0.00 -2.63", "Ga 2.15 1.52 1.26", "Ga 2.15 -1.52 1.26", "Ga 2.28 0.00 -1.84", "Ga -1.25 1.62 2.10", "Ga -1.25 -1.63 2.10", "O -2.26 1.52 -1.37", "O -2.26 -1.52 -1.37", "O 0.75 1.52 2.55", "O 0.75 -1.52 2.55", "O -0.80 3.00 0.76", "O -0.80 -3.00 0.76", "Ga -1.18 2.99 -1.03", "Ga -1.18 -2.99 -1.03", "O 3.13 0.00 1.57", "O -1.29 0.00 3.45", "O 0.16 2.98 -2.35", "O 0.16 -2.98 -2.35", "O -3.13 1.59 1.67", "O -3.13 -1.59 1.67", "Ga 0.62 0.00 4.00", "Ga 2.08 3.06 -1.71", "Ga 2.08 -3.06 -1.71", "Ga -3.97 0.00 1.27", "O 2.27 1.51 -3.16", "O 2.27 -1.51 -3.16", "Ga 0.40 1.50 -3.90", "Ga 0.40 -1.50 -3.90", "O 4.10 0.00 -1.43", "O -4.47 0.00 -0.50"]}, "warnings_in_any_run_including_those_set_aside": {"cutoff_below_recommended": "The cutoff of 420 eV is below the recommended 500 eV.", "neb_end_point": "The first end point is at least 0.013 eV higher than another geometry on the same side of the energy maximum, so the barrier from this end point is underestimated.", "barrier_in_doubt": "The path is highest at an end point, so it has no barrier, to the accuracy of force_tolerance.", "lost_moment": "An atom or the cell lost its initial magnetic moment."}, "run_times": ["a first look at one charge, with several r²SCAN relaxations side by side, in our DFT code (91 atoms): 239 s on 16 vCPUs (AMD EPYC).", "a stretch of the search, which is many r²SCAN relaxations and elastic bands, in our DFT code, 6 runs (91 to 241 atoms): 765 to 6,789 s each on 16 vCPUs (AMD EPYC).", "r²SCAN single point, in our DFT code, 2 runs (91 atoms): 19 to 20 s each on 16 vCPUs (AMD EPYC).", "r²SCAN single point, at the higher cutoff and on the finer mesh, in our DFT code, 3 runs (241 atoms): 261 to 312 s each on 16 vCPUs (AMD EPYC).", "relaxations in r²SCAN and then in HSE06, in our DFT code, 2 runs (91 atoms): 85 to 87 s each on 16 vCPUs (AMD EPYC).", "elastic bands in r²SCAN and then in HSE06, with their ends' relaxations, in our DFT code (91 atoms): 405 s on 16 vCPUs (AMD EPYC).", "HSE06 single point, in our DFT code (91 atoms): 60 s on 16 vCPUs (AMD EPYC).", "r²SCAN single points that test a closed shell against spin-polarised states, in our DFT code, 3 runs (91 to 241 atoms): 50 to 319 s each on 16 vCPUs (AMD EPYC)."]}